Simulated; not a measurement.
{"formula": "TlAgTe", "space_group": "Pnma", "property": "point defect", "of": {"defect": "Tb on Ag's site"}, "method": {"name": "r²SCAN+rVV10 supercell at one k-point, searched from several starting structures in PBEsol, corrected for its size, and set against HSE06's band edges, with the 4f electrons of Tb held in the core, as many as Tb³⁺ has", "program": "VASP 6.6.1, with our DFT code for the band edges and the permittivity, and pydefect 0.10.1 for the correction", "known_error": "This sort of defect wasn't checked systematically, but donors' levels deeper than 0.1 eV were 0.4 eV from measured ones on average, and anion vacancies' 0.6 eV; any level at which the 4f shell of Tb gains or loses an electron is missing, and so is any charge that needs one; formation energies were 0.5 eV off for Schottky and Frenkel pairs, nearly all in halides, and a like calculation of neutral oxygen vacancies was 0.8 eV off."}, "notes": ["Charges from +2 to −2 were calculated, in a supercell of 48 atoms whose images lie 11.7 Å apart. There, at one mean-value k-point, away from Γ, VASP relaxed 18 defect structures with PBEsol, and then, with r²SCAN+rVV10, the best at each charge that the defect held. A relaxation stops, often at its first step in the second functional, once it is predicted to gain under 4 meV more in the first or 8 meV in the second, and that gain is counted. One that runs out of steps may have up to 50 meV left. The size correction (after Kumagai and Oba) uses a static permittivity of 30 to 44 by axis.", "Only the nearest neighbours are listed, so longer bonds may be left out.", "The remaining notes are on the crystal's structure and ground state.", "r²SCAN+rVV10 puts Cu's and Ag's filled d levels too high, so such a compound's gap is typically 0.6 to 1.1 eV too narrow, and can close.", "With spin–orbit coupling a gap in r²SCAN+rVV10 is usually too narrow, so it needn't be nearer the real one than the gap without."], "caution": "Some of these results are doubtful; see the notes after them.", "values": {"stable_charges": null, "transition_levels": null, "formation_energy_with_fermi_level_at_valence_band_top_eV": null, "formation_energy_with_fermi_level_in_mid_gap_eV": null}, "structure": {"cell": {"a": 8.696, "b": 4.885, "c": 7.823}, "sites": [["Tl", "4c", 0.0144, 0.25, 0.1761], ["Ag", "4c", 0.335, 0.25, 0.916], ["Te", "4c", 0.1842, 0.25, 0.6013]], "relaxed_in": "r²SCAN+rVV10", "starting_structure": "a measured one from the Crystallography Open Database"}, "ground_state": {"method": "r²SCAN+rVV10", "program": "our DFT code", "energy_above_hull_meV_per_atom": 0, "magnetic_order": "none"}, "notes_on_the_results": {"notes": ["The band edges are HSE06's, by our DFT code, 1.1 eV apart. Aligned by the mean electrostatic potential, HSE06's valence-band top lies 0.23 eV below r²SCAN+rVV10's, and its conduction-band bottom 0.03 eV above r²SCAN+rVV10's, whose gap is 0.83 eV with the supercell's settings. These values leave out spin–orbit coupling, which narrows the ground state's gap by 0.25 eV. Unless it is said below, a deep level stays put while those edges move, so its depth changes by that edge's shift.", "The defect's levels aren't settled, since at a charge of −1 and −2 the whole cell rearranged. Started from the same rearrangement, the perfect supercell gains nothing that matters in PBEsol, so the rearrangement is the defect's own, and reaches too far for this cell.", "The study goes on without counting those runs of the defect, so none of the numbers below is settled. That leaves no calculated state at a charge of −1 and −2, though one there may be stable. It may lie far lower, so any formation energy below may be far too high, and any charge beyond those that were calculated is a guess. As the Fermi level rises through the gap, the defect's charge goes from +2 to +1, then 0. (+2/+1) is shallow: no deeper state of its electron was found, and a hydrogen-like model with a calculated band mass of 0.27 free-electron masses binds it by roughly 0.01 eV. (+1/0) is shallow: no deeper state of its electron was found, and a hydrogen-like model with a calculated band mass of 0.27 free-electron masses binds it by under 0.01 eV.", "At a charge of +2, it has 4 Te at 2.93 to 2.96 Å, 1 Ag at 3.46 Å and 1 Tl at 3.49 Å, where Ag had 4 Te at 2.79 to 3.04 Å and 2 Tl at 3.35 Å (of which 1 Tl is now 3.59 Å away), and lies 0.3 Å off the site.", "Formation energy, not settled: 1.71 eV with the Fermi level in mid-gap (0.62 eV at the valence-band top and 2.78 eV at the conduction-band bottom), under the conditions of growth that favour the defect most, with chemical potentials, counted from the elements at 0 K, of −3.84 eV for Tb and 0.00 eV for Ag, in equilibrium with elemental Ag, solid Tl₉TbTe₆ (structure by analogy) and solid TlTbTe₂ from the Materials Project.", "At a charge of −1 and −2 at least one starting structure didn't settle, or rearranged the whole cell, and is left out. The 4f electrons of Tb are held in the core, so any band edge, level or trapping that they would bring is left out.", "These further numbers aren't settled. States at a charge of −1 and −2 aren't counted, since the whole cell rearranged. If they are counted, then by r²SCAN+rVV10's own states, at +2, +1, 0, −1 and −2, the uncounted state at a charge of −1 misses being stable by 0.25 eV, and the uncounted state at a charge of −2 misses being stable by 0.34 eV. A carrier in a wide orbital is counted from its band edge there, and moves with it from r²SCAN to HSE06. The energy of so spread an electron depends on the cell. At its one k-point, the perfect crystal's lowest empty level lies 0.52 eV above the conduction-band bottom."]}, "run_times": {"this_property": ["Our DFT code, r²SCAN single point, 2 runs (12 atoms): 9 s (45 k-points) and 13 s (128 k-points) on 4 vCPUs (Intel Xeon 6975P-C).", "Our DFT code, r²SCAN single point with band energies, 5 runs (12 atoms, 72 k-points): from 12 s (bands at 10 k-points) to 38 s (bands at 87 k-points) on 4 vCPUs, summing to 1.9 min.", "Our DFT code, HSE06 single point with band energies (12 atoms, 54 k-points, bands at 8 k-points): 5.2 min on 16 vCPUs (AMD EPYC).", "Our DFT code, HSE06 single point (12 atoms, 54 k-points): 2.1 min on 16 vCPUs (AMD EPYC).", "Our DFT code, r²SCAN single point with band energies (12 atoms, 72 k-points, bands at 4 k-points): 17 s on 4 vCPUs (AMD EPYC).", "Our DFT code, r²SCAN DFPT Γ-point phonons, permittivity and Born charges with their ground state (12 atoms, 72 k-points, 270-point k-mesh for the density and further k-points of its own for the field's response): 3.3 min on 16 vCPUs (AMD EPYC).", "pydefect, finite-size charge corrections, 17 runs: 2 to 4 s each on 4 vCPUs, summing to 41 s.", "Its runs, timed or not, include those on the perfect crystal, and any on an element, but not those behind its hull of competing phases."]}}